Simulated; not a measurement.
{"property": "core-level binding energies and their shifts (XPS)", "surface": "AlN(10-10), with one NH₂ on each top Al and one H on each top N", "species": "AcOH (acetic acid), after a reaction on the surface. It is split into C2H3O2 (with no bond to the surface) and H (bonded to the surface's N). Within the adsorbate 1 O–H bond opened.", "structure_from": "r²SCAN+rVV10 in our DFT code relaxed it, after a search with a learned potential. That search was for the whole adsorbate and met this product on the way, so other products may lie lower, and the barrier to it wasn't calculated. In that functional it lies at -1.25 eV from the clean slab and the free adsorbate.", "series": ["Core levels of the products of the adsorption of AcOH on AlN(10-10), changing how the surface is ended"], "slab": "The slab was cut from the bulk crystal, with 4 bilayers and the same ending on its back. That and the lowest 2 bilayers are held. The best arrangements from annealing with the learned potential PET-MAD-S were at most 0.01 eV lower in DFT. Here its cell has 48 Al, 60 N, 40 H, 2 C and 2 O in all, on 0.93 nm², which makes 1.08 of the added species per nm².", "definition": "A binding energy is the energy that takes one electron out of that atom's core shell, with the other electrons relaxed and the nuclei held, as in the main line of an X-ray photoelectron spectrum (XPS). It counts from the clean face's vacuum level, with the substrate's own lines held where they are on the clean face, as spectra are aligned in practice. A measured spectrum counts from the sample's Fermi level, and so lies several eV lower, so it's the distances between the lines here, the substrate's included, that compare with one. A shift is this line less the other, so that a positive one is a higher binding energy. Its initial-state part is the change in the depth of the shell's Kohn–Sham level without a hole, and its final-state part is the rest, which is negative where the hole is better screened. Satellites, multiplets and vibrations are left out.", "method": "Plane-wave PAW DFT in VASP 6.6.1, in r²SCAN, HSE06 and PBEsol, all on that one structure, with a cutoff of 450 eV, real-space projectors, Gaussian smearing of 0.05 eV, the Γ point, and the Coulomb kernel cut off across the vacuum. The PAW files are Al_GW, N_GW, H, C and O. Each energy is the difference of two self-consistent total energies, with and without the hole (ΔSCF). The hole is spherical and has no spin, and the rest of the core is frozen. The runs have no spin. The electron leaves the slab. Our own classical correction turns the thin slab, with a hole in every cell, into a thick solid with one hole. It treats the hole as a charge in a layered dielectric (after Komsa and Pasquarello, Phys. Rev. Lett. 110, 095505, 2013), whose permittivity is the slab's own answer to a field in r²SCAN. With a hole the bands' fillings are held, with few or no empty bands, so VASP's warnings of too few bands and of their order are expected. The energy is minimised until a step gains under 3 meV, or for at most 16 steps (twice, if those still gain over 30), in PBEsol from the ground state's orbitals, and then in each other functional from the last one's. That aims at the state which grows out of the ground state, though where the hole pulls an empty level down, electrons can drift into it. Charges are Bader's, from critic2, and count the hole's own. They're only a rough guide to a shift, since a hole makes its atom's basin swell, and the border between two atoms of one element moves easily. So a species' gain of Bader electrons overstates what the hole draws from the slab, most of all where its atom is bonded to the surface. A bond here is a distance within about 0.4 Å of the sum of two covalent radii.", "scale": "The calculation gives only differences, so each functional is made to match one measured line of each element, which no shift depends on: O 1s at 539.9 eV in H2O gas (as given by Ozaki et al., 2016); C 1s at 290.84 eV in CH4 gas (as given by Wang and Chong, 2025); N 1s at 405.52 eV in NH3 gas (as given by Jana and Herbert, 2023); Al 2p3/2 at 72.7 eV from the Fermi level in aluminium (as given by Preobrajenski et al., 2021), with HSE06 made to match r²SCAN on AlCl3 gas instead. ", "known_errors": "Our lab check was on OH, water and small molecules on oxides, half of them on TiO₂. r²SCAN missed 14 measured shifts between two lines of one element in one sample by 0.30 eV on average, or 11% of their mean size (HSE06 by 0.31 eV and PBEsol by 0.29 eV), and by 1.1 at most, and had the right sign in 14 of the 14 of 0.2 eV or more. It missed 4 distances between lines of unlike elements by 0.34 eV on average, or 0.16% (HSE06 by 0.26 eV and PBEsol by 0.53 eV), and by 0.5 at most. That met our own marks. It had no case like this one, with such a species on this sort of substrate, so these values' errors may be larger. The scale of Al is set in a metallic crystal, and carries over to other materials less well. On such scales r²SCAN's binding energies of gases were off from measurements by -0.1 to +0.1 eV for Sn, -1.2 to -0.3 eV for Ti, -1.1 to -0.3 eV for Cr, +0.3 to +0.4 eV for Fe and +0.2 to +0.9 eV for Co (at most 0.3%), and no other element was tested. A distance between such a line and another element's has that error too, and shifts between like compounds should be surer. On the molecules by which we chose the PAW files, r²SCAN's shifts differed on average from those of all-electron PySCF, whose whole core relaxes, by 0.03 eV for O (2%; 8 molecules; 0.05 eV in the final-state part alone), 0.05 eV for C (1%; 10 molecules; 0.03 eV in the final-state part alone), 0.04 eV for N (1%; 8 molecules; 0.02 eV in the final-state part alone) and 0.15 eV for Al (6%; 6 molecules; 0.09 eV in the final-state part alone). In tests on a few insulators and semiconductors, a line moved by 0.03 eV on average and 0.16 at most with the holes twice as far apart, at the same coverage (21 holes, in PBEsol); by 0.03 eV on average and 0.10 at most with a thicker slab (9 holes, in PBEsol); by 0.01 eV on average and 0.08 at most with a finer k-mesh (15 holes, in PBEsol); by 0.03 eV on average and 0.13 at most with a cutoff of 600 eV and exact projectors (9 holes, in r²SCAN). Between our thin slabs of one compound, the distance of the substrate's own lines from each other varies by up to about 0.4 eV (0.7 in SrTiO₃). No shift of a surface species from a free molecule was checked against measurements, and such a one also has the error of the face's vacuum level. The lines are for this coverage, and include the field of the species in the other cells. In three PBEsol tests outside metals, a quarter of the coverage moved a line by 0.14 to 0.37 eV, or 14 to 27% of the species' change to the vacuum level. A line also depends on its structure: bonds 0.02 Å shorter moved one molecule's Hf 4f by 0.22 eV.", "substrate": {"about": "Its own lines are of a hole on one atom near the clean slab's middle, which is only 6 Å under its outermost atoms, moved by their initial-state shifts to the mean of that element's atoms there.", "binding_energy_eV": {"Al 2p3/2": {"r²SCAN": 77.44, "HSE06": 77.36, "PBEsol": 77.21}, "N 1s": {"r²SCAN": 400.87, "HSE06": 400.94, "PBEsol": 400.94}}, "electronic_permittivity_in_the_slab's_middle_in_r²SCAN": 4.1, "change_of_the_vacuum_level_from_the_clean_face's_in_r²SCAN_eV": 0.33}, "lines": [{"line": "O 1s", "atom": "O1", "which_is": "O in C2H3O2 (which has no bond to the surface), bonded to C", "atoms_like_it_with_itself": 2, "bond_lengths_ang": {"C": [1.26]}, "hydrogen_bonds": ["accepted from N, 2.26 Å from the H", "accepted from N, 2.08 Å from the H", "accepted from N, 2.28 Å from the H"], "height_over_the_clean_face's_outermost_heavy_atom_ang": 0.9, "binding_energy_eV": {"r²SCAN": 534.93, "HSE06": 534.85, "PBEsol": 534.98}, "shifts": [{"from": "free AcOH's O bonded to C", "eV": {"r²SCAN": -3.26, "HSE06": -3.34, "PBEsol": -3.28}, "initial-state_part_in_r²SCAN_eV": -1.49, "final-state_part_in_r²SCAN_eV": -1.77}], "in_r²SCAN": {"bader_charge_without_and_with_the_hole_e": [-1.29, -0.73], "species'_gain_of_bader_electrons_with_the_hole": 0.13, "range_of_the_like_atoms'_initial-state_shifts_from_this_one_eV": [0.0, 0.14], "correction_for_the_hole's_images_already_included_eV": 4.13}}, {"line": "C 1s", "atom": "C2", "which_is": "C in C2H3O2 (which has no bond to the surface), bonded to 2 O and C", "atoms_like_it_with_itself": 1, "bond_lengths_ang": {"O": [1.26, 1.27], "C": [1.51]}, "height_over_the_clean_face's_outermost_heavy_atom_ang": 1.5, "binding_energy_eV": {"r²SCAN": 292.06, "HSE06": 292.25, "PBEsol": 291.94}, "shifts": [{"from": "free AcOH's C bonded to 2 O and C", "eV": {"r²SCAN": -3.2, "HSE06": -3.23, "PBEsol": -3.23}, "initial-state_part_in_r²SCAN_eV": -1.54, "final-state_part_in_r²SCAN_eV": -1.66}], "in_r²SCAN": {"bader_charge_without_and_with_the_hole_e": [1.67, 0.46], "species'_gain_of_bader_electrons_with_the_hole": 0.14, "correction_for_the_hole's_images_already_included_eV": 4.2}}, {"line": "C 1s", "atom": "C3", "which_is": "C in C2H3O2 (which has no bond to the surface), bonded to 3 H and C", "atoms_like_it_with_itself": 1, "bond_lengths_ang": {"H": [1.09, 1.09, 1.09], "C": [1.51]}, "height_over_the_clean_face's_outermost_heavy_atom_ang": 2.7, "binding_energy_eV": {"r²SCAN": 289.15, "HSE06": 289.19, "PBEsol": 289.1}, "shifts": [{"from": "free AcOH's C bonded to 3 H and C", "eV": {"r²SCAN": -2.43, "HSE06": -2.42, "PBEsol": -2.46}, "initial-state_part_in_r²SCAN_eV": -1.19, "final-state_part_in_r²SCAN_eV": -1.24}], "in_r²SCAN": {"bader_charge_without_and_with_the_hole_e": [-0.01, -1.1], "species'_gain_of_bader_electrons_with_the_hole": 0.1, "correction_for_the_hole's_images_already_included_eV": 4.45}}, {"line": "N 1s", "atom": "N4", "which_is": "surface N bonded to 3 H and Al", "atoms_like_it_with_itself": 1, "bond_lengths_ang": {"H": [1.02, 1.04, 1.05], "Al": [1.91]}, "hydrogen_bonds": ["donated to N, 1.91 Å from the H", "donated to O, 1.67 Å from the H"], "height_over_the_clean_face's_outermost_heavy_atom_ang": 0.1, "binding_energy_eV": {"r²SCAN": 403.87, "HSE06": 403.92, "PBEsol": 403.72}, "shifts": [{"from": "the substrate's own line", "eV": {"r²SCAN": 3.0, "HSE06": 2.98, "PBEsol": 2.78}, "initial-state_part_in_r²SCAN_eV": 1.67, "final-state_part_in_r²SCAN_eV": 1.33}], "in_r²SCAN": {"bader_charge_without_and_with_the_hole_e": [-1.53, -1.43], "correction_for_the_hole's_images_already_included_eV": 3.92}}], "agreement_of_the_functionals": {"shifts_whose_sign_they_agree_on": 4, "shifts_whose_sign_they_disagree_on": 0, "their_mean_span": "0.09 eV, or 3% of the shifts' mean size"}, "clean_face's_top_atoms'_binding_energies_in_r²SCAN_eV": ["N bonded to 2 H and Al, 0.0 Å deep: 401.86", "N bonded to H and 3 Al, 1.8 Å deep: 401.85", "N bonded to 4 Al, 2.7 Å deep: 400.91"], "structure": {"about": "In Å, with z along the outward normal. The atoms with lines are numbered, and the rest of the species and the slab's nearest atoms follow.", "cell_ang": [[10.556, 0.0, 0.0], [-4.685, 8.773, 0.0], [0.0, 0.0, 27.0]], "atoms": ["O1 0.00 0.00 0.00", "C2 -0.87 -0.73 0.55", "C3 -0.49 -1.47 1.81", "N4 -2.61 1.65 -0.81", "O -2.06 -0.85 0.13", "H -0.63 -0.80 2.66", "H 0.56 -1.77 1.79", "H -1.13 -2.34 1.96", "H -3.45 1.93 -0.33", "H -1.81 2.26 -0.55", "H -2.38 0.68 -0.45", "Al -2.81 1.85 -2.70", "H -1.49 -0.70 -1.74", "H 0.19 2.04 -0.38", "H 1.21 0.77 -1.75", "H -2.73 7.62 -0.22", "H -4.30 -0.36 -0.44", "H -3.90 5.88 -0.50", "H -5.38 5.14 -0.36", "H -3.92 3.95 -1.88", "N -0.04 2.93 -0.82", "N -3.68 3.49 -2.80", "N -1.33 -0.92 -2.73", "N -5.15 0.00 -0.86", "H -7.40 4.95 -0.20", "N -1.15 2.04 -3.54", "N 1.39 0.57 -2.73", "N -4.69 5.48 -1.01", "H -4.25 -2.05 -1.78", "N -2.09 7.21 -0.89", "N -3.88 0.58 -3.55", "H 0.13 3.67 -0.15"]}, "run_times": ["the ground state of a slab in VASP, in PBEsol and then r²SCAN and then HSE06, with its answer to a field (152 atoms): 813 s on 16 vCPUs (AMD EPYC).", "a core hole of a slab in VASP, in PBEsol and then r²SCAN and then HSE06, 4 runs (152 atoms): 439 to 543 s each on 16 vCPUs (AMD EPYC, Intel Xeon)."]}